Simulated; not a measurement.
{"property": "core-level binding energies and their shifts (XPS)", "surface": "hydroxylated α-Al₂O₃(0001), with 15.3 bridging OH per nm²", "species": "What this step leaves on the surface.", "step": "Oxidant's insertion, on hydroxylated α-Al₂O₃(0001), with 15.3 bridging OH per nm²: first AlMe₃ monomer binds at O–H and loses Me as CH₄; and in this step H₂O₂ puts one oxygen into the grafted atom's bond to Me", "equation": "O–AlMe₂* + H₂O₂ → O–AlMe(OMe)* + H₂O", "notation": "A star marks what is bound to the surface. The atoms before a grafted atom count the surface's hydrogens that its ligands have taken, and it may be bonded to more. Me is methyl.", "molecules": ["AlMe₃, trimethylaluminium (TMA)", "H₂O₂, hydrogen peroxide"], "structure_from": "r²SCAN+rVV10 in our DFT code relaxed it, after a search with a learned potential. In that functional the step's energy is -4.19 eV, where a negative one is downhill. That doesn't show that the step occurs, and the product may have lower forms.", "series": ["Core levels after a step on several surfaces: first AlMe₃ monomer binds at X–H and loses Me as CH₄; and in this step H₂O₂ puts one oxygen into the grafted atom's bond to Me, changing the surface", "Core levels after a step on hydroxylated α-Al₂O₃(0001), with 15.3 bridging OH per nm²: first AlL₃ binds at O–H and loses L as HL; and in this step H₂O₂ puts one oxygen into the grafted atom's bond to L, changing the ligand L", "Core levels after a step on hydroxylated α-Al₂O₃(0001), with 15.3 bridging OH per nm²: first a precursor of Al binds at O–H and loses Me as CH₄; and in this step H₂O₂ puts one oxygen into the grafted atom's bond to Me, changing the rest of the precursor", "Core levels after a step on hydroxylated α-Al₂O₃(0001), with 15.3 bridging OH per nm²: first AlMe₃ monomer binds at O–H and loses Me as CH₄; and in this step a molecule puts one oxygen into the grafted atom's bond to Me, changing the molecule"], "slab": "The slab was cut from the bulk crystal, with 4 Al–O₃–Al layers, of which the lowest is held. Each outer Al was replaced by three H. Its back is bare and relaxed. Here its cell has 50 Al, 85 O, 26 H and 2 C in all, on 1.37 nm², which makes 0.73 of the added species per nm².", "definition": "A binding energy is the energy that takes one electron out of that atom's core shell, with the other electrons relaxed and the nuclei held, as in the main line of an X-ray photoelectron spectrum (XPS). It counts from the clean face's vacuum level, with the substrate's own lines held where they are on the clean face, as spectra are aligned in practice. A measured spectrum counts from the sample's Fermi level, and so lies several eV lower, so it's the distances between the lines here, the substrate's included, that compare with one. A shift is this line less the other, so that a positive one is a higher binding energy. Its initial-state part is the change in the depth of the shell's Kohn–Sham level without a hole, and its final-state part is the rest, which is negative where the hole is better screened. Satellites, multiplets and vibrations are left out.", "method": "Plane-wave PAW DFT in VASP 6.6.1, in r²SCAN, HSE06 and PBEsol, all on that one structure, with a cutoff of 450 eV, real-space projectors, Gaussian smearing of 0.05 eV, the Γ point, and the Coulomb kernel cut off across the vacuum. The PAW files are Al_GW, O, H and C. Each energy is the difference of two self-consistent total energies, with and without the hole (ΔSCF). The hole is spherical and has no spin, and the rest of the core is frozen. The runs have no spin. The electron leaves the slab. Our own classical correction turns the thin slab, with a hole in every cell, into a thick solid with one hole. It treats the hole as a charge in a layered dielectric (after Komsa and Pasquarello, Phys. Rev. Lett. 110, 095505, 2013), whose permittivity is the slab's own answer to a field in r²SCAN. With a hole the bands' fillings are held, with few or no empty bands, so VASP's warnings of too few bands and of their order are expected. The energy is minimised until a step gains under 3 meV, or for at most 16 steps (twice, if those still gain over 30), in PBEsol from the ground state's orbitals, and then in each other functional from the last one's. That aims at the state which grows out of the ground state, though where the hole pulls an empty level down, electrons can drift into it. Charges are Bader's, from critic2, and count the hole's own. They're only a rough guide to a shift, since a hole makes its atom's basin swell, and the border between two atoms of one element moves easily. So a species' gain of Bader electrons overstates what the hole draws from the slab, most of all where its atom is bonded to the surface. A bond here is a distance within about 0.4 Å of the sum of two covalent radii. For H that is 0.3 Å, so a line's fragment may be named without an H that bridges to the surface.", "scale": "The calculation gives only differences, so each functional is made to match one measured line of each element, which no shift depends on: Al 2p3/2 at 72.7 eV from the Fermi level in aluminium (as given by Preobrajenski et al., 2021), with HSE06 made to match r²SCAN on AlCl3 gas instead; O 1s at 539.9 eV in H2O gas (as given by Ozaki et al., 2016); C 1s at 290.84 eV in CH4 gas (as given by Wang and Chong, 2025). ", "known_errors": "Our lab check was on OH, water and small molecules on oxides, half of them on TiO₂. r²SCAN missed 14 measured shifts between two lines of one element in one sample by 0.30 eV on average, or 11% of their mean size (HSE06 by 0.31 eV and PBEsol by 0.29 eV), and by 1.1 at most, and had the right sign in 14 of the 14 of 0.2 eV or more. It missed 4 distances between lines of unlike elements by 0.34 eV on average, or 0.16% (HSE06 by 0.26 eV and PBEsol by 0.53 eV), and by 0.5 at most. That met our own marks. It had no case like this one, with such a species on this sort of substrate, so these values' errors may be larger. The scale of Al is set in a metallic crystal, and carries over to other materials less well. On such scales r²SCAN's binding energies of gases were off from measurements by -0.1 to +0.1 eV for Sn, -1.2 to -0.3 eV for Ti, -1.1 to -0.3 eV for Cr, +0.3 to +0.4 eV for Fe and +0.2 to +0.9 eV for Co (at most 0.3%), and no other element was tested. A distance between such a line and another element's has that error too, and shifts between like compounds should be surer. On the molecules by which we chose the PAW files, r²SCAN's shifts differed on average from those of all-electron PySCF, whose whole core relaxes, by 0.15 eV for Al (6%; 6 molecules; 0.09 eV in the final-state part alone), 0.03 eV for O (2%; 8 molecules; 0.05 eV in the final-state part alone) and 0.05 eV for C (1%; 10 molecules; 0.03 eV in the final-state part alone). In tests on a few insulators and semiconductors, a line moved by 0.03 eV on average and 0.16 at most with the holes twice as far apart, at the same coverage (21 holes, in PBEsol); by 0.03 eV on average and 0.10 at most with a thicker slab (9 holes, in PBEsol); by 0.01 eV on average and 0.08 at most with a finer k-mesh (15 holes, in PBEsol); by 0.03 eV on average and 0.13 at most with a cutoff of 600 eV and exact projectors (9 holes, in r²SCAN). Between our thin slabs of one compound, the distance of the substrate's own lines from each other varies by up to about 0.4 eV (0.7 in SrTiO₃). No shift of a surface species from a free molecule was checked against measurements, and such a one also has the error of the face's vacuum level. The lines are for this coverage, and include the field of the species in the other cells. In three PBEsol tests outside metals, a quarter of the coverage moved a line by 0.14 to 0.37 eV, or 14 to 27% of the species' change to the vacuum level. A line also depends on its structure: bonds 0.02 Å shorter moved one molecule's Hf 4f by 0.22 eV.", "substrate": {"about": "Its own lines are of a hole on one atom near the clean slab's middle, which is only 4 Å under its outermost atoms, moved by their initial-state shifts to the mean of that element's atoms there.", "binding_energy_eV": {"Al 2p3/2": {"r²SCAN": 77.52, "HSE06": 77.42, "PBEsol": 77.28}, "O 1s": {"r²SCAN": 534.24, "HSE06": 534.16, "PBEsol": 534.34}}, "standard_deviation_of_those_atoms'_levels_in_r²SCAN_eV": {"Al": 0.13, "O": 0.04}, "electronic_permittivity_in_the_slab's_middle_in_r²SCAN": 3.1, "change_of_the_vacuum_level_from_the_clean_face's_in_r²SCAN_eV": 0.5}, "lines": [{"line": "Al 2p3/2", "atom": "Al1", "which_is": "Al in C2H6AlO, bonded to O and C, and to 2 O of the surface", "atoms_like_it_with_itself": 1, "bond_lengths_ang": {"O": [1.76], "C": [1.97], "surface O": [1.77, 1.85]}, "height_over_the_clean_face's_outermost_heavy_atom_ang": 1.4, "binding_energy_eV": {"r²SCAN": 77.5, "HSE06": 77.43, "PBEsol": 77.37}, "shifts": [{"from": "the substrate's own line", "eV": {"r²SCAN": -0.02, "HSE06": 0.02, "PBEsol": 0.09}, "initial-state_part_in_r²SCAN_eV": -0.35, "final-state_part_in_r²SCAN_eV": 0.33}, {"from": "free AlMe3's Al bonded to 3 C", "eV": {"r²SCAN": -1.84, "HSE06": -1.87, "PBEsol": -1.95}, "initial-state_part_in_r²SCAN_eV": -0.93, "final-state_part_in_r²SCAN_eV": -0.91}], "in_r²SCAN": {"bader_charge_without_and_with_the_hole_e": [2.42, 2.75], "species'_gain_of_bader_electrons_with_the_hole": 0.27, "correction_for_the_hole's_images_already_included_eV": 2.41}}, {"line": "O 1s", "atom": "O2", "which_is": "O in C2H6AlO, bonded to C and Al", "atoms_like_it_with_itself": 1, "bond_lengths_ang": {"C": [1.41], "Al": [1.76]}, "hydrogen_bonds": ["accepted from O, 1.60 Å from the H"], "height_over_the_clean_face's_outermost_heavy_atom_ang": 2.3, "binding_energy_eV": {"r²SCAN": 535.45, "HSE06": 535.39, "PBEsol": 535.57}, "shifts": [{"from": "the substrate's own line", "eV": {"r²SCAN": 1.21, "HSE06": 1.24, "PBEsol": 1.23}, "initial-state_part_in_r²SCAN_eV": 0.5, "final-state_part_in_r²SCAN_eV": 0.71}, {"from": "free H2O2's O bonded to H and O", "eV": {"r²SCAN": -5.42, "HSE06": -5.5, "PBEsol": -5.4}, "initial-state_part_in_r²SCAN_eV": -3.45, "final-state_part_in_r²SCAN_eV": -1.97}], "in_r²SCAN": {"bader_charge_without_and_with_the_hole_e": [-1.37, -0.77], "species'_gain_of_bader_electrons_with_the_hole": 0.12, "correction_for_the_hole's_images_already_included_eV": 2.53}}, {"line": "C 1s", "atom": "C3", "which_is": "C in C2H6AlO, bonded to 3 H and Al", "atoms_like_it_with_itself": 1, "bond_lengths_ang": {"H": [1.09, 1.1, 1.1], "Al": [1.97]}, "height_over_the_clean_face's_outermost_heavy_atom_ang": 2.7, "binding_energy_eV": {"r²SCAN": 287.77, "HSE06": 287.8, "PBEsol": 287.87}, "shifts": [{"from": "free AlMe3's C bonded to 3 H and Al", "eV": {"r²SCAN": -1.68, "HSE06": -1.68, "PBEsol": -1.68}, "initial-state_part_in_r²SCAN_eV": -0.85, "final-state_part_in_r²SCAN_eV": -0.83}], "in_r²SCAN": {"bader_charge_without_and_with_the_hole_e": [-0.7, -1.36], "species'_gain_of_bader_electrons_with_the_hole": 0.1, "correction_for_the_hole's_images_already_included_eV": 2.56}}, {"line": "C 1s", "atom": "C4", "which_is": "C in C2H6AlO, bonded to 3 H and O", "atoms_like_it_with_itself": 1, "bond_lengths_ang": {"H": [1.09, 1.1, 1.1], "O": [1.41]}, "height_over_the_clean_face's_outermost_heavy_atom_ang": 3.2, "binding_energy_eV": {"r²SCAN": 290.49, "HSE06": 290.49, "PBEsol": 290.43}, "shifts": [{"from": "free AlMe3's C bonded to 3 H and Al", "eV": {"r²SCAN": 1.04, "HSE06": 1.01, "PBEsol": 0.88}, "initial-state_part_in_r²SCAN_eV": 1.35, "final-state_part_in_r²SCAN_eV": -0.31}], "in_r²SCAN": {"bader_charge_without_and_with_the_hole_e": [0.59, -0.54], "species'_gain_of_bader_electrons_with_the_hole": 0.09, "correction_for_the_hole's_images_already_included_eV": 2.64}}, {"line": "O 1s", "atom": "O5", "which_is": "surface O bonded to H and Al, and to Al of the species", "atoms_like_it_with_itself": 1, "bond_lengths_ang": {"H": [0.99], "Al": [1.89], "species Al": [1.85]}, "hydrogen_bonds": ["donated to O, 1.78 Å from the H"], "height_over_the_clean_face's_outermost_heavy_atom_ang": 0.2, "binding_energy_eV": {"r²SCAN": 536.22, "HSE06": 536.14, "PBEsol": 536.17}, "shifts": [{"from": "the substrate's own line", "eV": {"r²SCAN": 1.98, "HSE06": 1.98, "PBEsol": 1.83}, "initial-state_part_in_r²SCAN_eV": 1.42, "final-state_part_in_r²SCAN_eV": 0.56}], "in_r²SCAN": {"bader_charge_without_and_with_the_hole_e": [-1.56, -0.94], "correction_for_the_hole's_images_already_included_eV": 2.24}}, {"line": "O 1s", "atom": "O6", "which_is": "surface O bonded to 2 Al, and to Al of the species", "atoms_like_it_with_itself": 1, "bond_lengths_ang": {"Al": [1.8, 1.89], "species Al": [1.77]}, "hydrogen_bonds": ["accepted from O, 2.26 Å from the H"], "height_over_the_clean_face's_outermost_heavy_atom_ang": 0.0, "binding_energy_eV": {"r²SCAN": 534.12, "HSE06": 534.04, "PBEsol": 534.21}, "shifts": [{"from": "the substrate's own line", "eV": {"r²SCAN": -0.12, "HSE06": -0.11, "PBEsol": -0.13}, "initial-state_part_in_r²SCAN_eV": -0.45, "final-state_part_in_r²SCAN_eV": 0.33}], "in_r²SCAN": {"bader_charge_without_and_with_the_hole_e": [-1.65, -0.93], "correction_for_the_hole's_images_already_included_eV": 2.24}}], "agreement_of_the_functionals": {"shifts_whose_sign_they_agree_on": 7, "shifts_whose_sign_they_disagree_on": 0, "other_shifts_within_0.1_eV_of_zero_in_one_or_more": 1, "their_mean_span": "0.08 eV, or 5% of the shifts' mean size"}, "clean_face's_top_atoms'_binding_energies_in_r²SCAN_eV": ["O bonded to H and 2 Al, 0.0 Å deep: 535.89", "Al bonded to 6 O, 0.9 Å deep: 77.47", "Al bonded to 6 O, 1.2 Å deep: 77.80", "O bonded to 4 Al, 2.2 Å deep: 534.48"], "structure": {"about": "In Å, with z along the outward normal. The atoms with lines are numbered, and the rest of the species and the slab's nearest atoms follow.", "cell_ang": [[12.576, 0.0, 0.0], [-6.288, 10.891, 0.0], [0.0, 0.0, 21.0]], "atoms": ["Al1 0.00 0.00 0.00", "O2 -1.11 -1.07 0.86", "C3 1.08 0.99 1.32", "C4 -2.06 -0.61 1.79", "O5 0.90 -1.13 -1.17", "O6 -0.80 0.80 -1.35", "H 0.92 2.07 1.27", "H 2.16 0.82 1.21", "H 0.83 0.68 2.34", "H -2.93 -0.17 1.29", "H -2.41 -1.44 2.41", "H -1.64 0.15 2.46", "H 1.77 -0.68 -1.31", "H -1.72 -1.47 -0.57", "Al 0.17 2.00 -2.27", "Al -0.77 -0.52 -2.71", "Al 1.09 -2.64 -2.28", "H 1.94 1.82 -0.57", "H -3.05 1.06 -1.37", "O 0.48 0.57 -3.56", "O -1.85 -1.56 -1.54", "O 2.65 -3.12 -1.47", "O 1.77 1.59 -1.49", "O 3.54 -0.64 -1.41", "H 2.85 -2.96 -0.55", "O 2.21 -1.67 -3.52", "O -0.04 -3.74 -1.41", "O -1.18 2.49 -3.55", "O -0.26 -2.13 -3.53", "O -0.22 3.55 -1.39", "O -2.31 -0.11 -3.59", "O -3.80 0.45 -1.40", "H 0.29 -4.00 -0.54", "O -2.75 3.10 -1.46", "H 3.93 -0.92 -0.58", "H -4.15 -2.48 -0.58"]}, "run_times": ["the ground state of a slab in VASP, in PBEsol and then r²SCAN and then HSE06, with its answer to a field (163 atoms): 1,609 s on 16 vCPUs (AMD EPYC).", "a core hole of a slab in VASP, in PBEsol and then r²SCAN and then HSE06, 6 runs (163 atoms): 842 to 1,304 s each on 16 vCPUs (AMD EPYC, Intel Xeon)."]}